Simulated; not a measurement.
{"formula": "ZnGa2S4", "space_group": "I-4", "property": "the gap, split-off energies, and Rashba and valley splittings of an insulator", "method": {"name": "a study of the band edges with spin–orbit coupling, starting from the crystal as relaxed in r²SCAN", "program": "dft", "settings": {"functional": "r2SCAN"}, "run_in": "r²SCAN with spin–orbit coupling", "as_run": ["The DFT code calculated the crystal again in r²SCAN with spin–orbit coupling, self-consistently and with no atom moved."], "in_general": "The DFT code finds the band edges self-consistently with spin–orbit coupling, on the ground state's structure. A Rashba or other linear coefficient is half the slope at which the spins' branches part, from where time reversal joins them. In r²SCAN, split-off energies lie typically 5% under the measurements in Carrier and Wei (arXiv:cond-mat/0403409). One giant Rashba splitting matches Sakano's photoemission (arXiv:1205.3005). The gaps are too narrow. The DFT code gives the levels and spins. Our own scripts take their differences and slopes, and take the crystal field out of a split-off energy by Hopfield's model."}, "notes": ["The DFT code calculated the crystal again in r²SCAN with spin–orbit coupling, self-consistently and with no atom moved."], "structure": {"cell": {"a": 5.311, "c": 10.399}, "sites": [["Zn", "2a", 0, 0, 0], ["Ga", "2b", 0, 0, 0.5], ["Ga", "2c", 0, 0.5, 0.25], ["S", "8g", 0.241, 0.2503, 0.6301]], "relaxed_in": "r²SCAN", "starting_structure": "a calculated one from the Materials Project"}, "values": {"band_gap_with_spin–orbit_coupling_in_r²SCAN_in_eV": 2.9, "split-off_energy_of_the_valence_edge_in_r²SCAN_in_eV": 0.075, "spin_splitting_at_the_valence_edge_in_r²SCAN_in_meV": 0, "linear_coefficient_of_the_valence_edge's_spin_splitting_in_r²SCAN_in_eV_Å": 0.01, "share_of_Rashba's_pattern_in_the_valence_edge's_spins_in_r²SCAN_in_%": 0, "share_of_the_valence_edge's_spins_on_one_axis_in_r²SCAN_in_%": null, "overall_share_of_the_valence_edge's_spins_on_one_axis_in_r²SCAN_in_%": null, "split-off_energy_of_the_conduction_edge_in_r²SCAN_in_eV": null, "spin_splitting_at_the_conduction_edge_in_r²SCAN_in_meV": 0, "linear_coefficient_of_the_conduction_edge's_spin_splitting_in_r²SCAN_in_eV_Å": 0.0, "share_of_Rashba's_pattern_in_the_conduction_edge's_spins_in_r²SCAN_in_%": 0, "share_of_the_conduction_edge's_spins_on_one_axis_in_r²SCAN_in_%": null, "overall_share_of_the_conduction_edge's_spins_on_one_axis_in_r²SCAN_in_%": null, "valley_splitting_of_the_valence_edge_in_r²SCAN_in_meV": 0}, "notes_on_the_results": {"notes": ["Band gap with the coupling: 2.90 eV, direct, at Γ, against 2.93 eV without it.", "Without the coupling, the valence edge at Γ has three levels within 5.6 meV. With it, the second pair of levels there lies 3.9 meV lower than the first, and the third 77 meV lower. That fits one threefold level which the crystal field has split, with a split-off energy of 75 meV, though the levels' orbitals weren't examined.", "Without the coupling, the conduction edge isn't a threefold level that lies clear of the other bands, so it gets no split-off energy.", "Spins at the valence edge: the band's two branches lie within 1 meV of each other. Near Γ they have no splitting that is linear in k, or one with a coefficient under 0.05 eV Å. The fit gives about 0.005, which is too small for this tool to resolve.", "Spins at the conduction edge: the band's two branches lie within 1 meV of each other. Near Γ they have no splitting that is linear in k, or one with a coefficient under 0.05 eV Å."]}, "run_times": {"this_calculation": ["r²SCAN+SOC single point with band energies (7 atoms, 75 k-points, with a search for the band edges over many further k-points): 20 s on 16 vCPUs (AMD EPYC)."]}}